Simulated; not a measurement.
{"formula": "Mg2Ag5In", "space_group": "Pbam", "property": "optical response and colour of a metal", "method": {"name": "r²SCAN", "program": "dft", "known_error": "In our tests on 21 metals, its reflectance near 633 nm missed the measured one by 4 percentage points in the median, but by 19 to 28 in copper, TiN and AuAl₂, and in an earlier test by 38 in VN."}, "notes": ["The spectrum is that of independent particles, without local fields or spin–orbit coupling. The free electrons' damping isn't calculated, but taken as 0.1 eV. The transitions between bands are smeared by 0.1 eV, and their lifetimes, which would smooth peaks and dips, are left out.", "A reflectance is a flat surface's at normal incidence, and the colour is that of its mirror reflection in daylight. They and ε are means over polarisations. The film is free-standing and has that mean ε, and the sunlight is AM1.5G. The sphere is far smaller than the wavelength, and a value for a range is a mean over photon energy.", "r²SCAN puts the filled d bands of Ag too high, so any transitions from them begin too low, in a true metal by some tenths of an eV.", "The lowest plasmon is taken as the first energy at which ε₁ rises through zero with an ε₂ under 2, or under 5 if that zero is sharp. The strongest peak of energy loss can lie far higher. Over 8 eV ε₁ often grazes zero, so the plasmon can be many eV wide, and another zero could have counted. Its energy hasn't been tested against measurement."], "structure": {"cell": {"a": 5.799, "b": 11.596, "c": 4.322}, "sites": [["Mg", "4g", 0.2132, 0.1316, 0], ["Ag", "2b", 0, 0, 0.5], ["Ag", "4g", 0.2257, 0.3768, 0], ["Ag", "4h", 0.0388, 0.7501, 0.5], ["In", "2d", 0, 0.5, 0.5]], "relaxed_in": "r²SCAN", "starting_structure": "a calculated one from the Alexandria database"}, "values": {"unscreened_plasma_energy_of_free_electrons_eV": 7.5, "least_unscreened_plasma_energy_over_polarisations_eV": 7.26, "polarisation_of_plasmon_and_onset": "none, as they are those of the mean ε", "lowest_plasmon_eV": 8.36, "interband_onset_eV": null, "reflectance_percent": {"450 nm": 75, "550 nm": 75, "633 nm": 75, "650 nm": 75}, "permittivity_at_633_nm": {"ε1": -17, "ε2": 15}, "interband_ε2": {"0.5 eV": 69, "0.75 eV": 38, "1 eV": 18, "1.25 eV": 12, "1.5 eV": 13, "2 eV": 14, "3 eV": 5.5, "5 eV": 2.7}, "plasmonic_quality_−ε1/ε2_at_633_nm": 1.1, "colour_CIELAB": {"L*": 90, "a*": -1, "b*": 0, "C*": 1}, "sunlight_absorbed_by_an_opaque_piece_percent": 18, "daylight_through_a_10_nm_film_percent": 26, "width_of_hyperbolic_range_eV": 0.0, "absorption_of_a_small_sphere_in_water_um2_per_um3": {"400 to 700 nm": 15, "700 to 1350 nm": 2.6}, "mean_interband_ε2_from_800_to_2500_nm": 26}, "ground_state": {"method": "r²SCAN", "program": "dft", "energy_above_hull_meV_per_atom": 12, "magnetic_order": "none"}, "notes_on_the_results": {"notes": ["The free electrons' plasma energy is 7.50 eV (7.3 along a, 7.5 along b and 7.8 along c). With the transitions between bands, the lowest plasmon lies at 8.36 eV, where the mean ε₁ rises through zero and ε₂, with the free electrons' part, is 1.6.", "Up to 8 eV, the mean ε₂ of the transitions between bands has a local peak of 16 at 1.8 eV. It is already over 1 at 0.3 eV, the lowest energy that is looked at, so no onset is given. A clear window, in which it stays under 1 just above the plasmon, is looked for only where the plasmon lies under 5 eV.", "At 633 nm, depending on the polarisation, it reflects 75% along a, 76% along b and 74% along c, a contrast of 2 points.", "Between 0.5 and 5 eV, a small sphere of it in water absorbs with its most prominent peak at 4.16 eV, where its cross-section for each volume is 166 μm² per μm³ and ε is −3.4 + 2.5i for the polarisation that absorbs most. The sphere's plasmon needs ε₁ near −3.5 and a small ε₂."]}, "run_times": {"this_property": ["r²SCAN single point with independent-particle optics (16 atoms, 216 k-points, 217 bands, k·p interpolation between the k-points): 5.1 min on 4 vCPUs (Intel Xeon)."]}}